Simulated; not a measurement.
{"formula": "Ag3NbTe4", "space_group": "P-43m", "property": "refractive index and optical absorption", "method": {"name": "r²SCAN+rVV10 by independent particles, moved to HSE06's gap, without excitons, local fields, phonons or spin–orbit coupling", "program": "dft", "known_error": "In our tests on 54 crystals with direct gaps over 1.2 eV, it missed the refractive index measured below the gap by 3% on average, while Abbe numbers were about a quarter too high, and absorption near the edge was often only half the measured."}, "notes": ["If p, d or f levels of Te form a band edge, spin–orbit coupling mixes them, which can brighten a weak or forbidden transition, though not one that parity forbids.", "The onsets share the error of HSE06's gap. In our tests on nine compounds of Cu with an early transition metal, HSE06 was usually too wide, by 0.3 eV on average, and in two such oxides of Ag it was within 0.25.", "Coordinates of k are in the reciprocal axes of the conventional cell.", "The remaining notes are on the crystal's structure and ground state.", "r²SCAN+rVV10 puts Cu's and Ag's filled d levels too high, so such a compound's gap is typically 0.6 to 1.1 eV too narrow, and can close."], "caution": "Some of these results are doubtful; see the notes after them.", "values": {"refractive_index_at_long_wavelengths": 2.86, "electronic_permittivity": 8.15, "refractive_index_at_589_nm": 3.55, "abbe_number": null, "onset_of_direct_absorption_at_1_per_μm_eV": 2.24, "onset_above_band_gap_eV": 0.6, "onset_of_direct_absorption_at_10_per_μm_eV": 2.38, "direct_absorption_at_589_nm_per_μm": 0.14, "efficiency_of_an_ideal_solar_cell_0.5_μm_thick_by_direct_absorption_percent": 13.0}, "structure": {"cell": {"a": 6.336}, "sites": [["Ag", "3c", 0, 0.5, 0.5], ["Nb", "1b", 0.5, 0.5, 0.5], ["Te", "4e", 0.2533, 0.2533, 0.2533]], "relaxed_in": "r²SCAN+rVV10", "starting_structure": "a calculated one, made by putting other elements into a structure from the Materials Project or the Crystallography Open Database and relaxing it with the learned potential PET-OMat"}, "ground_state": {"method": "r²SCAN+rVV10", "program": "dft", "energy_above_hull_meV_per_atom": 9, "magnetic_order": "none"}, "notes_on_the_results": {"notes": ["Every transition is moved up by 0.46 eV, which makes the least direct gap 2.02 eV, as in HSE06. The band gap in HSE06 is 1.64 eV, and without phonons nothing is absorbed between the two.", "The transition across r²SCAN+rVV10's least direct gap, at a point near k = (0.5, 0.5, 0.19), is forbidden or nearly so: its Kane energy 2|p|²/m is under 0.01 eV. The first transition at that point whose mean Kane energy is 1 eV or more lies 1.81 eV higher.", "Up to 9 eV, the mean ε₂, smoothed, has 5 peaks, of which the lowest in energy and the most prominent are 12 at 2.7 eV, 12 at 3.0 eV, 10 at 4.6 eV and 7.2 at 7.0 eV.", "Light of 589 nm lies above the direct gap, so the index there is the real part of a complex one, which we haven't tested and which can change fast with the wavelength. The index rises by 1.1934 from 656 to 486 nm, for an Abbe number of 2.1, which doesn't count, since the crystal absorbs at or near those wavelengths.", "Sunlight (AM1.5G) offers 24.3 mA/cm² above the band gap of 1.64 eV, of which a film 500 nm thick on a mirror, with no reflection at its front, absorbs 10.7 by direct transitions. With only the radiative loss of a perfect absorber with that gap, a film's efficiency would be 13.0%. With so indirect a gap a real film also absorbs with a phonon's help, as silicon does, and could be far more efficient.", "Spin–orbit coupling, which is left out, narrows the band gap by 0.12 eV, but hardly changes the least direct one."]}, "run_times": {"this_property": ["HSE06 single point with band energies (8 atoms, 54 k-points, bands at 3 k-points): 35 s on 16 vCPUs (AMD EPYC).", "r²SCAN+rVV10 single point with independent-particle optics, 2 runs (8 atoms, 5×5×5 k-mesh): 42 s (1 k-point for the optics, 22 empty bands) and 2.3 min (50 empty bands) on 4 vCPUs (Intel Xeon).", "Together these used 21 vCPU-minutes."]}}